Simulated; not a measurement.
{"formula": "C16H12I2N4O2", "space_group": "P-1", "property": "Bader charges", "method": {"name": "r²SCAN+rVV10, with Bader's analysis of the density", "program": "our DFT code", "known_error": "In our tests on over 100 crystals, our DFT code's and VASP's mean charges of an element differed by 0.01 e in the median, and by about 0.3 e at most, in perchlorates, where our DFT code's match a calculation with all the electrons."}, "notes": ["Sites are numbered by element in the order of the structure's list, and are given only where an element's atoms differ by 0.05 e or more.", "A Bader charge is not an oxidation state: in a salt it's usually smaller, and in an alloy it also counts how the atoms share the space.", "Our own script averages the atoms' charges, and gives any maximum of the density on a bond between two like atoms of a non-metal or metalloid to those atoms.", "The values leave out spin–orbit coupling."], "caution": "The crystal's structure or ground state is in some doubt; see the notes after the results.", "values": {"mean_charges_e": {"C": 0.23, "H": 0.18, "O": -1.24, "N": -0.9, "I": 0.13}, "charges_of_unlike_sites_e": {"C1": 0.02, "C2": 0.63, "C3": 0.56, "C4": -0.25, "C5": 0.0, "C6": -0.26, "C7": -0.02, "C8": 0.65, "C9": -0.02, "C10": 0.36, "C11": 0.54, "C12": 0.56, "C13": 0.35, "C14": -0.01, "C15": 0.54, "C16": 0.0, "H1": 0.63, "H2": 0.11, "H3": 0.08, "H4": 0.07, "H5": 0.1, "H6": 0.06, "H7": 0.11, "H8": 0.07, "H9": 0.07, "H10": 0.63, "H11": 0.12, "H12": 0.1, "N1": -1.32, "N2": -0.48, "N3": -0.45, "N4": -1.33, "I1": 0.11, "I2": 0.16}, "mean_basin_volumes_Å3": {"C": 10.2, "H": 5.4, "O": 16.9, "N": 14.9, "I": 43.8}}, "structure": {"cell": {"a": 9.211, "b": 10.186, "c": 10.716, "alpha": 89.45, "beta": 68.83, "gamma": 63.97}, "sites": [["C", "2i", -0.004, 0.1156, 0.3054], ["C", "2i", 0.0082, 0.1974, 0.0905], ["C", "2i", 0.014, 0.442, 0.7361], ["C", "2i", 0.0707, 0.8531, 0.7947], ["C", "2i", 0.0835, 0.4973, 0.6243], ["C", "2i", 0.1435, 0.13, 0.2915], ["C", "2i", 0.1566, 0.2118, 0.0786], ["C", "2i", 0.2261, 0.1793, 0.1781], ["C", "2i", 0.2487, 0.7329, 0.2326], ["C", "2i", 0.2663, 0.4348, 0.5592], ["C", "2i", 0.2877, 0.2698, 0.7192], ["C", "2i", 0.3328, 0.7758, 0.1168], ["C", "2i", 0.3495, 0.6072, 0.2739], ["C", "2i", 0.3702, 0.3194, 0.6082], ["C", "2i", 0.399, 0.424, 0.9192], ["C", "2i", 0.4701, 0.4743, 0.8045], ["H", "2i", 0.0115, 0.2626, 0.919], ["H", "2i", -0.0011, 0.5869, 0.5888], ["H", "2i", 0.0665, 0.922, 0.6059], ["H", "2i", 0.1276, 0.5113, 0.2105], ["H", "2i", 0.108, 0.7958, 0.291], ["H", "2i", 0.2178, 0.2512, -0.0092], ["H", "2i", 0.2599, 0.8732, 0.0811], ["H", "2i", 0.2592, 0.484, 0.9825], ["H", "2i", 0.365, 0.178, 0.7581], ["H", "2i", 0.4101, 0.2379, 0.0865], ["H", "2i", 0.3894, 0.5739, 0.7763], ["H", "2i", 0.5122, 0.2686, 0.5584], ["O", "2i", 0.0604, 0.7687, 0.0034], ["O", "2i", 0.3634, 0.1973, 0.1714], ["N", "2i", 0.1125, 0.3303, 0.7837], ["N", "2i", 0.2588, 0.567, 0.3919], ["N", "2i", 0.3568, 0.4794, 0.4441], ["N", "2i", 0.4942, 0.3009, 0.9575], ["I", "2i", 0.2455, 0.0796, 0.4417], ["I", "2i", 0.2882, 0.884, 0.7743]], "relaxed_in": "r²SCAN+rVV10", "starting_structure": "a measured one from the Crystallography Open Database"}, "ground_state": {"method": "r²SCAN+rVV10", "program": "our DFT code", "energy_above_hull_meV_per_atom": 344, "magnetic_order": "none"}, "notes_on_the_results": {"notes": ["The remaining notes are on the crystal's structure and ground state.", "Its volume ends 6% smaller than in the measured structure from which it began. The calculation leaves out thermal and zero-point expansion.", "In our tests on crystals of molecules, so narrow a gap in r²SCAN+rVV10 was typically 25 to 40% narrower than HSE06's, which may itself be too narrow."]}, "run_times": {"this_property": ["Our DFT code, r²SCAN+rVV10 single point with Bader charges (72 atoms, 48 k-points): 93 s on 16 vCPUs (Intel Xeon)."]}}